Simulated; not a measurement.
{"what": "the F 1s, As 3d and Al 2p XPS lines at a defect", "defect": "a dangling bond on As, backed by one As, one Ga and one In", "passivant": "F", "place": "1.3 Å into the In₀.₅Ga₀.₅As from interface 2, the lower As-terminated (001) face of In₀.₅Ga₀.₅As under Al₂O₃", "stack": "Al₂O₃ on As-terminated In₀.₅Ga₀.₅As(001)", "series": ["XPS lines: F on the dangling bonds in a stack of Al₂O₃ on As-terminated In₀.₅Ga₀.₅As(001)"], "model": "The clean cell has 247 atoms and is 11.8 × 11.7 Å in the plane. It repeats 20 Å of In₀.₅Ga₀.₅As and 12 Å of amorphous Al₂O₃, with no vacuum. The cell is a periodic stack of 20 Å of In₀.₅Ga₀.₅As(001), at its own r²SCAN lattice in the plane, and 12 Å of amorphous Al₂O₃, of about 3.2 g/cm³. The alloy is ordered, with In and Ga in alternate planes that are normal to the interface. The channel's two faces have 13 As–Al and 4 As–H bonds, and 4 As–As between their own atoms. The film has just enough oxygen to close every shell. The learned potentials NEP89 and PET-MAD melted the film and cooled it over about 110 ps, with restraints that kept the faces' chosen bonds, the layers and a small dipole, and kept it from crystallising. It was chosen from several such quenches for a clean gap and a weak field in the channel, in r²SCAN. r²SCAN made and undid 12 defects in it, to let it settle, and relaxed its atoms and its period. A real interface has many local structures, and this is only one model. Its faces' As was allowed to bond to the film's metal but not to O, which sets a large dipole. Seven As atoms there are threefold. In HSE06 the film's bands, and probably its defects' levels with them, lie 1.7 eV lower against the channel than on a cation-terminated (001) face, and the barrier for electrons is 1.1 eV in place of 2.8. Measured barriers are nearer the latter.", "method": "XPS binding energies by ΔSCF in VASP 6.6.1, with plane waves to 420 eV and PAW potentials, in the screened hybrid HSE06, the meta-GGA r²SCAN and the GGA PBEsol, each self-consistent. A binding energy is the total energy with one core electron taken from one atom, less the ground state's, with the atoms held. The valence electrons relax about the hole. The hole is spherical and has no spin, and the other core electrons are frozen, so there are no multiplets, spin–orbit splittings, satellites or widths. The structures were relaxed beforehand in our DFT code's HSE06. The runs have the one k-point (¼, ¼, ¼). The electron leaves the cell, and the hole's periodic images are removed by this study's own solution of Komsa and Pasquarello's model, with the layers' calculated optical permittivities. That leaves a lone hole at its nearest interface, with the thick layer on each side going on for ever, and with any layer of under 8.5 Å between them as it is. No layer has free carriers. The defect has the lowest form that a search found near its site, from starts that were built by rule or proposed by learned potentials. It's named as it was built, and its bonds show what it became. Only a few of the added and near atoms have a hole. Most near ones were picked for a bond to an added atom or for the largest change of their potential in our DFT code, so they aren't typical. Each charge has the spin that a search for lower electronic states found in our DFT code, and keeps it with the hole. Of the charges that stayed at the defect, those given are up to three that HSE06 has lowest as the Fermi level crosses the gap of In₀.₅Ga₀.₅As, with the one at its top, and the neutral one of a bare O vacancy. None under −4 was tried, and those over +4 only for some impurities and added protons. The defect's own images are removed by that model too, with static permittivities, and its cell is lined up with the clean stack at the far atoms. The PAW files are Al_GW, As_GW, F, Ga_d, H, In_d and O. VASP's warning from BRMIX comes once, as a charged cell's run starts from neutral atoms' densities, and is harmless there. Where mixing didn't settle, a run went on by direct minimisation, and any error from FEXCP is that first try's.", "known_errors": "Against measurements, this study's HSE06 values (r²SCAN's at metals) were off on average by 0.32 eV (28.4%) in 55 shifts of atoms at interfaces or defects (with the right sign in 50 of the 51 of 0.3 eV or more), 0.33 eV (12.1%) in 16 shifts between layers (with the right sign in 16 of the 16 of 0.3 eV or more) and 0.42 eV (42% of a typical shift of 1 eV) in 38 lines counted from another element's or from a metal's Fermi level. Our marks are 25% with nine right signs in ten for each of the first two groups, and 0.5 eV for the third. By those, the first misses. Without GeO₂'s values, whose miss led us to change Ge's PAW file, the first group was 0.29 eV (26.6%) off, and the first misses. 49 more measured values have no calculated one. A measured peak's assignment to a bonding is itself often inferred, and some were measured on another shell, as Ga's and Ge's 3d. Of the shifts in the first two groups, As's 2 were 0.53 eV (54%) off. As a test of the frozen core, HSE06's shifts between gas molecules were set against all-electron ΔSCF in PySCF: F 1s was, on average over 9 shifts, 0.05 eV (3%) off, mostly too large; As 3d was, in one shift, 0.16 eV (4%) too large; Al 2p was, on average over 2 shifts, 0.15 eV (12%) off. In r²SCAN, a cell of twice the area moved six shifts in three clean stacks by up to 0.04 eV (4% of a shift of 1 eV), and a 4 × 4 mesh of k-points by up to 0.01. A shift between two layers includes this model's interface dipole. Its error can only be judged from the band offsets, which have the functional's own error too. In our DFT code's HSE06 its barrier for holes from In₀.₅Ga₀.₅As into amorphous Al₂O₃, as a mean over its interfaces, is 1.17 eV (44%) over one laboratory's measurement. Over this study's defects the size checks average 0.02, 0.03 and 0.07 eV at charges 0, ±1 and ±2 (about 9, 3 and 6% of the initial-state changes), though far-reaching forms have none. At ±3 and ±4, where few have one, the correction for the defect's images averages 0.4 eV (25%). No higher charge has one, so those are the least sure. ", "notes": ["With the defect in charge −1, the defect has rebonded, and left the site at which it was built; the passivant has left the defect's own atoms, and bonds to Al182.", "With the defect in charge −2, the defect has rebonded, and left the site at which it was built; the passivant has left the defect's own atoms, and bonds to Al182.", "An unpaired electron splits the lines of the atoms that it lies on, and the values are of the mean.", "No value is given where the hole pulls an empty level under the filled ones, and draws electrons into it, which sudden photoemission need not do. That is so in r²SCAN and PBEsol for F248 in charge −1 and As8 in charge −1.", "No value is given where it wasn't run, as r²SCAN's hole had drawn electrons into an empty level. That is so in HSE06 for As8 in charge −1."], "conventions": "A shift is positive where the binding energy is higher, and counts from a layer's mean line in the clean stack: As 3d from that of the In₀.₅Ga₀.₅As and Al 2p from that of the amorphous Al₂O₃. A mean line is that of the layer's regular inner atoms, with their mean initial state and the mean screening of up to three of them. A shift's initial-state part is that of the core's Kohn–Sham level in the ground state, and its final-state part is the rest, which comes from how the hole is screened. Each binding energy is calculated as a difference from the same line in a gas, and put on an absolute scale by the measured F 1s at 694.23 eV in HF (as given in Huang, J. Chem. Theory Comput., 20, 7990, 2024) and Al 2p at 79.33 eV in Al(C₅H₇O₂)₃ (as given in Schaaf, Lawrence Berkeley Laboratory preprint LBL-4176, 1975, on an old scale that is probably about 0.2 eV low). A shift uses no measured value. The valence edge of In₀.₅Ga₀.₅As is its bulk's, at the layer's middle in the clean stack, in each functional's own bands, and a crystal's includes spin–orbit coupling. Its distance from this cell's last filled level is our DFT code's, with r²SCAN's for PBEsol. A measurement from the Fermi level is higher by that level's height over the edge. An IAO charge is an atom's charge in our DFT code's intrinsic atomic orbitals, in HSE06, without the hole. Atoms keep their numbers in the clean stack. A depth counts from the plane that divides two layers, which an interface's own atoms can lie on either side of. Interface 1 is the upper As-terminated (001) face of In₀.₅Ga₀.₅As under Al₂O₃. Interface 2 is the lower As-terminated (001) face of In₀.₅Ga₀.₅As under Al₂O₃. Added atoms follow the last. A change is an atom's binding energy with the defect, less its own in the clean stack. Places in Å count from the defect's centre, with z across the layers.", "mean_lines_of_the_clean_stack": [{"line": "As 3d", "layer": "In₀.₅Ga₀.₅As", "inner_atoms": 40, "of_which_a_hole_counts_in_the_mean": 1, "shift_eV": "the zero", "As 3d binding energy from the valence edge of In₀.₅Ga₀.₅As, less that of gaseous AsH₃ from the vacuum, eV": {"HSE06": -8.48, "r²SCAN": -8.38, "PBEsol": -8.05}, "standard_deviation_of_their_initial_state_shifts_in_PBEsol_eV": 0.08, "slope_of_the_layer's_initial_state_shifts_along_z_in_PBEsol_eV_per_nm": 0.02, "part of the line that is screening by the other layers, in the continuum model, eV": 0.02}, {"line": "Al 2p", "layer": "amorphous Al₂O₃", "inner_atoms": 30, "of_which_a_hole_counts_in_the_mean": 3, "shift_eV": "the zero", "Al 2p binding energy from the valence edge of In₀.₅Ga₀.₅As, eV": {"HSE06": 75.68, "r²SCAN": 75.85, "PBEsol": 75.85}, "standard_deviation_of_their_initial_state_shifts_in_PBEsol_eV": 0.36, "slope_of_the_layer's_initial_state_shifts_along_z_in_PBEsol_eV_per_nm": -0.28, "part of the line that is screening by the other layers, in the continuum model, eV": -0.17}], "the_same_atoms_in_the_clean_stack": [{"atom": "As8", "place": "1.4 Å into the In₀.₅Ga₀.₅As from interface 2", "bonds_angstrom": {"H108": 1.504, "As7": 2.475, "Ga14": 2.568, "In11": 2.663}, "iao_charge": 0.1, "As 3d shift, eV": {"HSE06": 1.03, "r²SCAN": 1.02, "PBEsol": 0.8}, "parts_of_PBEsol's_shift_eV": {"initial_state": 0.6, "final_state": 0.2}}, {"atom": "Al182", "place": "2.5 Å into the amorphous Al₂O₃ from interface 2", "bonds_angstrom": {"O159": 1.758, "O241": 1.762, "O136": 1.808, "O207": 1.815}, "iao_charge": 1.39, "Al 2p shift, eV": {"HSE06": 0.09, "r²SCAN": 0.04, "PBEsol": 0.04}, "parts_of_PBEsol's_shift_eV": {"initial_state": 0.18, "final_state": -0.14}}], "with_the_defect": [{"net_spin_moment_mu_B": 1, "hirshfeld_spins_in_dft's_HSE06": {"As8": 0.59}, "Fermi levels at which our DFT code's HSE06 has it lowest of the charges that stayed at the defect, in eV over the valence edge of In₀.₅Ga₀.₅As where that layer comes nearest, in a gap of 0.52 eV": [0.0, 0.27], "place": "0.2 Å into the In₀.₅Ga₀.₅As from interface 2", "new_bonds_angstrom": {"Al182–F248": 1.71}, "atoms_with_a_hole": [{"atom": "F248", "which": "added", "place": "0.8 Å into the amorphous Al₂O₃ from interface 2", "bonds_angstrom": {"Al182": 1.705}, "iao_charge": -0.6, "F 1s binding energy from the valence edge of In₀.₅Ga₀.₅As, eV": {"HSE06": 683.26}}, {"atom": "As8", "which": "1.4 Å from the defect's centre", "place": "1.3 Å into the In₀.₅Ga₀.₅As from interface 2", "bonds_angstrom": {"As7": 2.453, "Ga14": 2.564, "In11": 2.648}, "bond_angles_degrees": [101, 115, 118], "iao_charge": 0.12}, {"atom": "Al182", "which": "bonded to the added F", "place": "2.2 Å into the amorphous Al₂O₃ from interface 2", "bonds_angstrom": {"F248": 1.705, "O159": 1.821, "O241": 1.832, "O136": 1.885, "O207": 2.054}, "iao_charge": 1.38, "Al 2p shift, eV": {"HSE06": -0.87, "r²SCAN": -0.88, "PBEsol": -0.84}, "parts_of_PBEsol's_shift_eV": {"initial_state": -0.78, "final_state": -0.06}, "change_eV": {"HSE06": -0.96, "r²SCAN": -0.92, "PBEsol": -0.88}, "parts_of_PBEsol's_change_eV": {"initial_state": -0.95, "final_state": 0.07}}], "near_atoms_angstrom": {"F248": [0.89, 0.19, -1.07], "As8": [-0.9, -0.19, 1.07], "Al182": [0.79, 1.17, -2.46], "O241": [-0.9, 1.74, -2.06], "In11": [1.23, -1.23, 2.26], "O167": [-1.54, -0.96, -2.37], "As7": [-2.31, -2.17, 0.78], "O156": [0.45, -2.68, -1.96], "Al233": [-2.21, 0.61, -2.45], "Al111": [-1.43, -2.56, -1.68], "Ga14": [-1.9, 1.86, 2.24], "As1": [2.4, 2.62, 0.72], "O136": [1.34, -0.2, -3.64], "O159": [2.54, 1.69, -2.48], "Al173": [0.76, -1.88, -3.53], "O131": [3.78, -1.02, -2.11], "Al124": [3.15, 0.1, -3.43], "Al130": [3.54, 2.73, -1.43], "As23": [-3.16, 0.25, 3.7]}, "PBEsol's initial-state changes of the near atoms' lines, with no hole, eV": {"As8 3d": -0.23, "Al182 2p": -0.95, "O241 1s": -0.95, "In11 3d": -0.19, "O167 1s": -0.47, "As7 3d": -0.2, "O156 1s": -0.31, "Al233 2p": -0.59, "Al111 2p": -0.24, "Ga14 2p": -0.16, "As1 3d": -0.18, "O136 1s": -0.68, "O159 1s": -0.69, "Al173 2p": -0.33, "O131 1s": -0.28, "Al124 2p": -0.51, "Al130 2p": -0.3, "As23 3d": -0.05}}, {"net_spin_moment_mu_B": 0, "Fermi levels at which our DFT code's HSE06 has it lowest of the charges that stayed at the defect, in eV over the valence edge of In₀.₅Ga₀.₅As where that layer comes nearest, in a gap of 0.52 eV": [0.27, 0.52], "place": "at interface 2", "new_bonds_angstrom": {"Al182–F248": 1.7}, "broken_bonds_angstrom": {"Al184–O214": 2.53}, "atoms_with_a_hole": [{"atom": "F248", "which": "added", "place": "0.9 Å into the amorphous Al₂O₃ from interface 2", "bonds_angstrom": {"Al182": 1.697}, "iao_charge": -0.6, "F 1s binding energy from the valence edge of In₀.₅Ga₀.₅As, eV": {"HSE06": 682.99, "r²SCAN": 683.34, "PBEsol": 683.53}}, {"atom": "As8", "which": "1.4 Å from the defect's centre", "place": "1.0 Å into the In₀.₅Ga₀.₅As from interface 2", "bonds_angstrom": {"Ga14": 2.481, "As7": 2.482, "In11": 2.63}, "bond_angles_degrees": [95, 101, 112], "iao_charge": -0.04, "As 3d shift, eV": {"HSE06": -0.48, "r²SCAN": -0.47, "PBEsol": -0.43}, "parts_of_PBEsol's_shift_eV": {"initial_state": -0.41, "final_state": -0.02}, "change_eV": {"HSE06": -1.51, "r²SCAN": -1.48, "PBEsol": -1.23}, "parts_of_PBEsol's_change_eV": {"initial_state": -1.01, "final_state": -0.22}}, {"atom": "Al182", "which": "bonded to the added F", "place": "2.3 Å into the amorphous Al₂O₃ from interface 2", "bonds_angstrom": {"F248": 1.697, "O159": 1.824, "O241": 1.825, "O136": 1.895, "O207": 2.033}, "iao_charge": 1.37, "Al 2p shift, eV": {"HSE06": -1.12, "r²SCAN": -1.1, "PBEsol": -1.01}, "parts_of_PBEsol's_shift_eV": {"initial_state": -0.94, "final_state": -0.07}, "change_eV": {"HSE06": -1.21, "r²SCAN": -1.14, "PBEsol": -1.05}, "parts_of_PBEsol's_change_eV": {"initial_state": -1.12, "final_state": 0.07}}], "near_atoms_angstrom": {"As8": [-1.0, -0.13, 0.97], "F248": [1.0, 0.13, -0.97], "O241": [-0.92, 1.71, -1.84], "Al182": [0.77, 1.18, -2.29], "In11": [0.96, -1.15, 2.41], "O167": [-1.48, -1.02, -2.27], "Al233": [-2.2, 0.55, -2.21], "O156": [0.41, -2.72, -1.72], "Al111": [-1.47, -2.58, -1.44], "As7": [-2.4, -2.18, 1.0], "Ga14": [-1.85, 1.61, 2.52], "As1": [2.31, 2.58, 0.91], "O136": [1.3, -0.18, -3.51], "Al173": [0.66, -1.85, -3.28], "O159": [2.51, 1.71, -2.33], "O131": [3.72, -1.02, -1.9], "Al124": [3.11, 0.08, -3.24], "O207": [0.37, 2.28, -3.95], "Al130": [3.49, 2.72, -1.22]}, "PBEsol's initial-state changes of the near atoms' lines, with no hole, eV": {"As8 3d": -1.01, "O241 1s": -1.05, "Al182 2p": -1.12, "In11 3d": -0.48, "O167 1s": -0.42, "Al233 2p": -0.51, "O156 1s": -0.54, "Al111 2p": -0.36, "As7 3d": -0.52, "Ga14 2p": -0.56, "As1 3d": -0.31, "O136 1s": -0.82, "Al173 2p": -0.34, "O159 1s": -0.79, "O131 1s": -0.43, "Al124 2p": -0.61, "O207 1s": -1.18, "Al130 2p": -0.42}}], "agreement_of_the_functionals_on_the_changes": {"margin": 0.1, "all methods": {"on_each_atom's_sign": {"agree": 3, "disagree": 0}, "on_each_pair's_order": {"agree": 3, "disagree": 0}}, "r²SCAN against HSE06": {"on_each_atom's_sign": {"agree": 3, "disagree": 0}, "on_each_pair's_order": {"agree": 3, "disagree": 0}, "mean_difference": 0.0467, "mean_absolute_difference_as_percent_of_the_mean_size": 3.8, "mean_absolute_difference_in_changes_between_atoms_as_percent_of_their_mean_size": 7.3}, "PBEsol against HSE06": {"on_each_atom's_sign": {"agree": 3, "disagree": 0}, "on_each_pair's_order": {"agree": 3, "disagree": 0}, "mean_difference": 0.173, "mean_absolute_difference_as_percent_of_the_mean_size": 14.1, "mean_absolute_difference_in_changes_between_atoms_as_percent_of_their_mean_size": 36.4}}, "median minutes for one hole on 32 CPUs, with each functional starting from the last one's orbitals": {"PBEsol": 5.9, "r²SCAN": 7.9, "HSE06": 38.6}, "run_times": ["single points of the ground state in VASP, in PBEsol, then r²SCAN, then HSE06, 3 runs (247 atoms): 3,829 to 7,240 s each on 32 vCPUs (AMD EPYC, Intel Xeon).", "single points with a core hole in VASP, in PBEsol, then r²SCAN, then HSE06, 11 runs (247 atoms): 2,044 to 8,372 s each on 32 vCPUs (AMD EPYC, Intel Xeon).", "single points with a core hole in VASP, in PBEsol, then r²SCAN (247 atoms): 1,553 s on 32 vCPUs (AMD EPYC)."]}